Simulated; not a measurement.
{"formula": "LiBa2PuO6", "space_group": "Fm-3m", "property": "relaxed structure and formation energy", "method": {"name": "r²SCAN", "program": "dft", "known_error": "On compounds of Pa to Cm in our tests, with or without rVV10, it missed over 50 measured formation enthalpies by 0.07 to 0.08 eV per atom and 147 volumes by 2.2% on average."}, "notes": ["The values with spin–orbit coupling rest on a further run, with no atom moved and the spins started along c. All the others leave it out. With Pa to Cm we haven't tested the coupling's effect on the formation energy against measurement, and it can differ much between functionals and between programs.", "The hull is built from a list of measured and predicted phases of these elements, in the same method. Most of those were relaxed by a learned potential and then loosely by DFT, which in a few left the potential's cell as it was.", "In our tests the cohesive energies of Th to Cm missed by up to 1 eV per atom.", "The density takes Pu's mass number as 244.", "The formation energy is relative to bcc Li, bcc Ba, distorted δ-Pu (not its usual form, antiferromagnetic in r²SCAN, unlike the real metal) and O₂ molecules.", "A partly filled 5f shell has several states in r²SCAN, and a calculation can end in one that is up to 0.1 eV per atom above the lowest, with another gap and another ranking of the magnetic orders.", "The moments on plutonium are the spins alone, without the orbital moment, which opposes the spin and is usually as large or larger. The real moments on plutonium, and their order, may be quite different, or they may vanish.", "Plutonium has no stable isotope, so this crystal is radioactive.", "Its gap is called direct or indirect in the zone of the magnetic cell, which is twice as large as the crystal's primitive cell and folds its bands. r²SCAN puts the filled 5f levels of plutonium too high and the empty ones too low, so the real gap may be much wider than r²SCAN's, as it was by 1.5 to 2 eV in our tests of three dioxides.", "With spin–orbit coupling a gap in r²SCAN is usually too narrow, so it needn't be nearer the real one than the gap without.", "r²SCAN can choose the wrong magnetic order, or give one to a crystal that really has none."], "structure": {"cell": {"a": 8.342}, "sites": [["Li", "4a", 0, 0, 0], ["Ba", "8c", 0.25, 0.25, 0.25], ["Pu", "4b", 0.5, 0.5, 0.5], ["O", "24e", 0.2606, 0, 0]], "relaxed_in": "r²SCAN", "before_relaxation": {"source": "a calculated one from the Alexandria database", "space_group": "C2/m", "cell": {"a": 10.357, "b": 5.971, "c": 6.001, "beta": 125.4}, "sites": [["Li", "2a", 0, 0, 0], ["Ba", "4i", 0.2505, 0, 0.75], ["Pu", "2d", 0, 0.5, 0.5], ["O", "4i", 0.2621, 0, 0.2314], ["O", "8j", 0.0156, 0.2617, 0.2783]]}}, "values": {"formation_energy_eV_per_atom": -2.828, "energy_above_hull_meV_per_atom": 0, "cohesive_energy_eV_per_atom": 5.42, "band_gap_eV": 2.08, "gap_is_direct": true, "least_direct_gap_eV": 2.08, "density_g_per_cm3": 7.11, "volume_Å3_per_atom": 14.51, "magnetic_order": "antiferromagnetic", "kind_of_order_is_decided_in_this_method": true, "net_moment_μB_per_formula_unit": 0.0, "formation_energy_with_spin_orbit_eV_per_atom": -2.896, "band_gap_with_spin_orbit_eV": 1.44, "dimensions_of_bonding": 3, "is_polar": false, "nearest_neighbours_Å": {"Pu–O": 2.0, "Li–O": 2.17, "Ba–O": 2.95}, "neighbours": {"Li": "6 O at 2.17 Å [LiO₆ octahedron]", "Ba": "12 O at 2.95 Å [BaO₁₂ cuboctahedron]", "Pu": "6 O at 2.00 Å [PuO₆ octahedron]", "O": "1 Pu at 2.00 Å, 1 Li at 2.17 Å and 4 Ba at 2.95 Å"}, "shortest_distances_of_other_pairs_Å": {"Li–Ba": 3.61, "Ba–Pu": 3.61}, "lowest_mixture_of_other_formulas": [{"formula": "Ba2PuO5", "space_group": "C2/c", "share_of_atoms": 0.64, "formation_energy_eV_per_atom": -3.04, "structure_is_from": "Alexandria"}, {"formula": "Li5PuO6", "space_group": "C2/m", "share_of_atoms": 0.24, "formation_energy_eV_per_atom": -2.358, "structure_is_from": "Alexandria"}, {"formula": "BaO2", "space_group": "I4/mmm", "share_of_atoms": 0.12, "formation_energy_eV_per_atom": -2.087, "structure_is_from": "the Materials Project"}], "energy_above_that_mixture_meV_per_atom": -65}, "notes_on_the_results": {"notes": ["DFT reaches this structure both by itself and after a learned potential has taken the relaxation's first steps. No distortion of lower symmetry was looked for, except any that an order of spins or orbitals brings, so the crystal may be unstable against one.", "The crystal's relaxation began in space group C2/m with 10 atoms in the primitive cell, and ended within 0.03 Å of the higher symmetry of space group Fm-3m.", "Through its 6 O, Li shares faces with 8 Ba, and corners with 6 Pu. Through its 12 O, Ba shares faces with 4 Li, 6 Ba and 4 Pu, and corners with 12 Ba. Through its 6 O, Pu shares faces with 8 Ba, and corners with 6 Li.", "Another structure of this formula, one from Alexandria in space group C2/m, is level with the crystal, and has nearly the same volume."]}, "run_times": {"relaxation_and_ground_state": ["The learned potential PET-OMat, first guess at the structure, which DFT may not use (10 atoms): 9 s on 4 vCPUs (Intel Xeon).", "r²SCAN single point, 7 runs: from 7 s (10 atoms, 4×4×4 k-mesh, light settings) to 24 s (20 atoms, 32 k-points, spin-polarised, light settings) on 4 vCPUs (AMD EPYC), summing to 2.0 min.", "r²SCAN single point, 4 runs (spin-polarised): from 13 s (20 atoms, 36 k-points, light settings) to 21 s (10 atoms, 4×4×4 k-mesh) on 16 vCPUs (AMD EPYC), summing to 68 s.", "r²SCAN relaxation, 7 runs (spin-polarised): from 20 s (10 atoms, 48 k-points, 4 steps) to 2.8 min (20 atoms, 36 k-points, 17 steps) on 16 vCPUs (AMD EPYC), summing to 8.3 min.", "r²SCAN single point with band energies, 4 runs (20 atoms, spin-polarised): from 19 s (24 k-points, bands at 14 k-points) to 71 s (150 k-points, bands at 98 k-points) on 16 vCPUs (AMD EPYC), summing to 2.8 min.", "r²SCAN+SOC single point with band energies, 2 runs (20 atoms, 24 k-points): 74 s (bands at 14 k-points) and 14 min (with a search for the band edges over many further k-points) on 16 vCPUs (AMD EPYC).", "Together these used 7.3 vCPU-hours."]}}